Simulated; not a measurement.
{"formula": "IrAgIn4", "space_group": "I4/mcm", "property": "optical response and colour of a metal", "method": {"name": "r²SCAN", "program": "dft", "known_error": "In our tests on 21 metals, its reflectance near 633 nm missed the measured one by 4 percentage points in the median, but by 19 to 28 in copper, TiN and AuAl₂, and in an earlier test by 38 in VN."}, "notes": ["The spectrum is that of independent particles, without local fields or spin–orbit coupling. The free electrons' damping isn't calculated, but taken as 0.1 eV. The transitions between bands are smeared by 0.1 eV, and their lifetimes, which would smooth peaks and dips, are left out.", "A reflectance is a flat surface's at normal incidence, and the colour is that of its mirror reflection in daylight. They and ε are means over polarisations. The film is free-standing and has that mean ε, and the sunlight is AM1.5G. The sphere is far smaller than the wavelength, and a value for a range is a mean over photon energy. The dip is the lowest clear local minimum from 390 to 750 nm, and its place is only rough.", "The lowest plasmon is taken as the first energy at which ε₁ rises through zero with an ε₂ under 2, or under 5 if that zero is sharp. The strongest peak of energy loss can lie far higher. Over 8 eV ε₁ often grazes zero, so the plasmon can be many eV wide, and another zero could have counted. Its energy hasn't been tested against measurement."], "values": {"unscreened_plasma_energy_of_free_electrons_eV": 4.83, "least_unscreened_plasma_energy_over_polarisations_eV": 4.06, "polarisation_of_plasmon_and_onset": "across c", "lowest_plasmon_eV": 12.09, "interband_onset_eV": null, "reflectance_percent": {"450 nm": 49, "550 nm": 51, "633 nm": 56, "650 nm": 58}, "permittivity_at_633_nm": {"ε1": -5.1, "ε2": 12}, "dip_in_reflectance": {"wavelength_nm": 440, "reflectance_percent": 49}, "interband_ε2": {"0.5 eV": 103, "0.75 eV": 58, "1 eV": 39, "1.25 eV": 27, "1.5 eV": 18, "2 eV": 12, "3 eV": 16, "5 eV": 5.9}, "plasmonic_quality_−ε1/ε2_at_633_nm": 0.43, "colour_CIELAB": {"L*": 77, "a*": 3, "b*": 2, "C*": 4}, "sunlight_absorbed_by_an_opaque_piece_percent": 35, "daylight_through_a_10_nm_film_percent": 32, "width_of_hyperbolic_range_eV": 0.0, "absorption_of_a_small_sphere_in_water_um2_per_um3": {"400 to 700 nm": 17, "700 to 1350 nm": 4.7}, "mean_interband_ε2_from_800_to_2500_nm": 45}, "structure": {"cell": {"a": 6.677, "c": 11.411}, "sites": [["Ir", "4a", 0, 0, 0.25], ["Ag", "4c", 0, 0, 0], ["In", "16l", 0.162, 0.662, 0.1369]], "relaxed_in": "r²SCAN", "starting_structure": "a calculated one, made by putting other elements into a structure from the Materials Project or the Crystallography Open Database and relaxing it with the learned potential PET-OMat"}, "ground_state": {"method": "r²SCAN", "program": "dft", "energy_above_hull_meV_per_atom": 52, "magnetic_order": "none"}, "notes_on_the_results": {"notes": ["The free electrons' plasma energy is 4.83 eV (5.2 across c and 4.1 along c). The plasmon is given for light polarised across c, where the crystal conducts best. With the transitions between bands, the lowest plasmon lies at 12.09 eV, where that polarisation's ε₁ rises through zero and ε₂, with the free electrons' part, is 0.88.", "Up to 8 eV, the mean ε₂ of the transitions between bands has a local peak of 17 at 3.2 eV. For light polarised across c, the ε₂ of the transitions between bands is already over 1 at 0.3 eV, the lowest energy that is looked at, so no onset is given. A clear window, in which it stays under 1 just above the plasmon, is looked for only where the plasmon lies under 5 eV.", "At 633 nm, by axis, ε is −9.2 + 12i across c and 2.9 + 11i along c. Depending on the polarisation, it reflects 65% across c and 39% along c, a contrast of 25 points by the unrounded values.", "The absorption of a small sphere of it in water has no strong, clear peak between 0.5 and 5 eV, but rises to 90 μm² per μm³ by 5 eV. The sphere's plasmon needs ε₁ near −3.5 and a small ε₂.", "From 1.87 eV to 3.08 eV, ε₁ is negative for one polarisation and positive for another. But to count as hyperbolic it has to be larger in size than ε₂ in both, and no such range is 0.05 eV wide. Within that stretch it comes nearest at 2.12 eV, where ε is −6.3 + 12i across c and 6.8 + 13i along c."]}, "run_times": {"this_property": ["r²SCAN single point with independent-particle optics (12 atoms, 245 k-points, 172 bands, k·p interpolation between the k-points): 2.0 min on 4 vCPUs (AMD EPYC)."]}}